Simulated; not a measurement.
{"material": "amorphous TaYO₄ on SiGe₃", "family": "amorphous insulators on silicon, germanium and other cubic channels", "design": {"channel": "SiGe3", "host": "Ta", "guest": "Y", "share": 0.5, "nitrogen": 0}, "what": "one periodic stack of amorphous TaYO₄ and SiGe₃(001), with two interfaces", "formula": "Ta19Y19Ge64O92Si24", "method": "A stack is periodic, with two abrupt interfaces on SiGe₃(001), and has no native oxide, interlayer, hydrogen or fixed charge. The insulator has just enough extra anions to take the electrons of the faces' cut bonds. The channel is an unstrained, ordered cell of eight atoms, and not a random alloy. The insulator was melted and quenched between the faces by the learned potential PET-MAD, with every mass set to 25 u, under restraints that keep the channel whole, its back bonds free of anions, the anions apart and the film unpolarised. Then r²SCAN relaxed it for up to about eight steps at one k-point, with the channel's inner planes held, and lined up the two sides by the potentials at their atoms. The insulator's edges are medians over 6 cells of the glass alone, which PET-MAD quenched and r²SCAN relaxed. They are from PBE0 with 1/ε∞ of exact exchange, in one snapshot of PET-MAD's zero-point and 300 K vibrations. The channel's edges are HSE06's at r²SCAN's lattice, with the valence edge raised as spin–orbit coupling raises r²SCAN's. The code is our DFT code, but for the channel's lattice and spin–orbit shift and the glass's ε∞, which are VASP's.", "check_against_measurements": {"summary": "This method failed its check, against internal photoemission from one group on 12 channels and photoemission from seven groups on silicon. Between channels, a change in the insulator's conduction edge over the channel's valence edge was 0.68 eV off (root mean square), where 0.5 was allowed and predicting no change gives 0.70. A change of insulator was 0.69 eV off for electrons, against 0.64, and 0.87 for holes, against 0.92. Without silica, both were about twice as far off as predicting no change. Against internal photoemission, the conduction edges of insulators other than silica lay 0.5 eV too low on silicon, on average, and 0.5 eV too high on germanium. Barriers for holes were 0.7 eV too high on average, and Al₂O₃'s and HfO₂'s on silicon 0.9 to 2.3 eV too high. Nine of the alloy channels weren't compared, SiGe among them. The channel's gap, which the barrier for electrons subtracts, is unchecked, as are the density, the permittivity and the bonds.", "properties": {}}, "caveats": ["The potential feels no long-range field, and it sets where the ions near the interface end up, and so the interface's dipole. Melting eight pairs again in r²SCAN moved their mean barriers by up to 0.7 eV, and the standard errors leave that out.", "A stack has a gap if r²SCAN gives it over 0.3 eV at its one k-point. The others are averaged in, and the mean is unsound if they are the majority.", "By our own rule, a cell is partly crystallised if its cations' strongest Bragg peak is over half a perfect crystal's. Glassy ones have 0.15 to 0.4 of it, and some lie between.", "The hybrid's gaps of these glasses can miss those of real films by about 2 eV either way. Silica's is 9.9 eV against a measured 8.9 (Afanas'ev and Stesmans, 2000)."], "this_stack": {"electron_barrier_ev": 2.375, "hole_barrier_ev": 2.742, "r2scan_gap_at_one_k_point_ev": 1.206}, "mean_of_all_stacks": {"electron_barrier_ev": 1.85, "hole_barrier_ev": 3.262, "percent_with_a_gap": 100.0}, "partly_crystallised": false, "strongest_bragg_peak_of_the_cations": 0.254, "mean_atom_of_the_channel_faces": {"bonds_to_insulator_anions": 2.125, "bonds_to_insulator_cations": 0.125, "bonds_along_the_face": 0.0, "share_with_under_four_bonds": 0.0}, "largest_force_left_ev_angstrom": 0.057, "quench_ps": 14.1, "structure_from_learned_potential": {"lattice_angstrom": [[11.229, 0.0, 0.0], [0.0, 11.229, 0.0], [0.0, 0.0, 30.485]], "sites_fractional": [["Ge", 0.0205, 0.979, 0.4554], ["Ge", 0.286, 0.2887, 0.461], ["Ge", 0.0144, 0.5153, 0.4497], ["Ge", 0.2819, 0.7771, 0.4578], ["Ge", 0.4962, 0.0229, 0.4587], ["Ge", 0.7459, 0.2377, 0.463], ["Ge", 0.5041, 0.4989, 0.4598], ["Ge", 0.7864, 0.7874, 0.4611], ["Ge", 0.3779, 0.1418, 0.4101], ["Ge", 0.3893, 0.6331, 0.413], ["Ge", 0.8904, 0.1271, 0.4173], ["Ge", 0.8667, 0.6316, 0.4118], ["Si", 0.1403, 0.3798, 0.4118], ["Si", 0.1409, 0.8668, 0.4076], ["Si", 0.6374, 0.3785, 0.4156], ["Si", 0.6312, 0.8902, 0.4178], ["Si", 0.2536, 0.0065, 0.3678], ["Si", 0.2578, 0.5078, 0.3685], ["Si", 0.7559, 0.006, 0.371], ["Si", 0.7485, 0.5015, 0.3685], ["Ge", 0.0092, 0.2546, 0.3695], ["Ge", 0.002, 0.7504, 0.3668], ["Ge", 0.5106, 0.2609, 0.3676], ["Ge", 0.5139, 0.7604, 0.3694], ["Ge", 0.1264, 0.1236, 0.3223], ["Ge", 0.3736, 0.3764, 0.3223], ["Ge", 0.1264, 0.6236, 0.3223], ["Ge", 0.3736, 0.8764, 0.3223], ["Ge", 0.6264, 0.1236, 0.3223], ["Ge", 0.8736, 0.3764, 0.3223], ["Ge", 0.6264, 0.6236, 0.3223], ["Ge", 0.8736, 0.8764, 0.3223], ["Ge", 0.0014, 0.9986, 0.2752], ["Ge", 0.2486, 0.2514, 0.2752], ["Ge", 0.0014, 0.4986, 0.2752], ["Ge", 0.2486, 0.7514, 0.2752], ["Ge", 0.5014, 0.9986, 0.2752], ["Ge", 0.7486, 0.2514, 0.2752], ["Ge", 0.5014, 0.4986, 0.2752], ["Ge", 0.7486, 0.7514, 0.2752], ["Ge", 0.3736, 0.1236, 0.2292], ["Ge", 0.3736, 0.6236, 0.2292], ["Ge", 0.8736, 0.1236, 0.2292], ["Ge", 0.8736, 0.6236, 0.2292], ["Si", 0.1264, 0.3764, 0.2292], ["Si", 0.1264, 0.8764, 0.2292], ["Si", 0.6264, 0.3764, 0.2292], ["Si", 0.6264, 0.8764, 0.2292], ["Si", 0.2486, 0.9986, 0.1842], ["Si", 0.2486, 0.4986, 0.1842], ["Si", 0.7486, 0.9986, 0.1842], ["Si", 0.7486, 0.4986, 0.1842], ["Ge", 0.0014, 0.2514, 0.1842], ["Ge", 0.0014, 0.7514, 0.1842], ["Ge", 0.5014, 0.2514, 0.1842], ["Ge", 0.5014, 0.7514, 0.1842], ["Ge", 0.1264, 0.1236, 0.1381], ["Ge", 0.3736, 0.3764, 0.1381], ["Ge", 0.1264, 0.6236, 0.1381], ["Ge", 0.3736, 0.8764, 0.1381], ["Ge", 0.6264, 0.1236, 0.1381], ["Ge", 0.8736, 0.3764, 0.1381], ["Ge", 0.6264, 0.6236, 0.1381], ["Ge", 0.8736, 0.8764, 0.1381], ["Ge", 0.0053, 0.9877, 0.0885], ["Ge", 0.2519, 0.249, 0.091], ["Ge", 0.0002, 0.4996, 0.0894], ["Ge", 0.2481, 0.7522, 0.0886], ["Ge", 0.4992, 0.9978, 0.0907], ["Ge", 0.7552, 0.2484, 0.0896], ["Ge", 0.5013, 0.4987, 0.0898], ["Ge", 0.7545, 0.7504, 0.0914], ["Ge", 0.3704, 0.1178, 0.0437], ["Ge", 0.3641, 0.617, 0.0429], ["Ge", 0.871, 0.1066, 0.044], ["Ge", 0.8751, 0.6258, 0.0428], ["Si", 0.1272, 0.3728, 0.0461], ["Si", 0.1308, 0.8685, 0.0377], ["Si", 0.6378, 0.3818, 0.045], ["Si", 0.6313, 0.8764, 0.0477], ["Si", 0.2294, 0.0198, 0.9944], ["Si", 0.2652, 0.4655, 0.9984], ["Si", 0.7164, 0.0171, 0.9987], ["Si", 0.7349, 0.525, 0.9976], ["Ge", 0.0206, 0.2219, 0.0055], ["Ge", 0.998, 0.7405, 0.9892], ["Ge", 0.5133, 0.2466, 0.0051], ["Ge", 0.5213, 0.7315, 0.0063], ["O", 0.1265, 0.0017, 0.4972], ["Y", 0.9262, 0.7189, 0.6682], ["O", 0.8, 0.5337, 0.7682], ["O", 0.5464, 0.7582, 0.5977], ["Y", 0.2911, 0.138, 0.7458], ["O", 0.5894, 0.1248, 0.8365], ["O", 0.7109, 0.1114, 0.6683], ["O", 0.8627, 0.3255, 0.6474], ["O", 0.7573, 0.9689, 0.5516], ["O", 0.227, 0.9354, 0.735], ["O", 0.9326, 0.2233, 0.8286], ["Y", 0.897, 0.8511, 0.8062], ["O", 0.014, 0.6546, 0.9375], ["O", 0.8911, 0.0159, 0.7679], ["Y", 0.5054, 0.2693, 0.632], ["O", 0.7343, 0.6743, 0.6843], ["Y", 0.5702, 0.9201, 0.8256], ["Ta", 0.8786, 0.8579, 0.5563], ["O", 0.6279, 0.3706, 0.806], ["O", 0.9469, 0.2819, 0.9596], ["O", 0.9026, 0.7389, 0.7425], ["Ta", 0.8571, 0.8999, 0.9101], ["Ta", 0.7541, 0.2604, 0.6916], ["Y", 0.1712, 0.3059, 0.5796], ["O", 0.2525, 0.9736, 0.6463], ["O", 0.201, 0.6958, 0.727], ["O", 0.0094, 0.548, 0.6941], ["O", 0.6258, 0.357, 0.6843], ["O", 0.2674, 0.7097, 0.511], ["O", 0.1959, 0.1039, 0.5772], ["O", 0.1005, 0.1791, 0.7333], ["O", 0.2759, 0.731, 0.9233], ["O", 0.7385, 0.5369, 0.8681], ["O", 0.118, 0.636, 0.4589], ["Y", 0.6172, 0.1265, 0.9087], ["Ta", 0.7208, 0.6642, 0.747], ["O", 0.0483, 0.8953, 0.6652], ["O", 0.6245, 0.6172, 0.983], ["O", 0.5535, 0.5558, 0.5107], ["O", 0.5412, 0.5226, 0.6075], ["O", 0.5537, 0.6264, 0.7393], ["Ta", 0.2768, 0.0336, 0.5252], ["O", 0.9544, 0.6355, 0.8461], ["O", 0.2532, 0.8867, 0.8621], ["O", 0.7664, 0.2534, 0.8897], ["O", 0.1021, 0.0304, 0.811], ["Y", 0.2495, 0.1131, 0.8623], ["O", 0.1343, 0.1251, 0.9823], ["O", 0.5005, 0.7934, 0.9533], ["O", 0.3621, 0.7658, 0.7898], ["Ta", 0.8805, 0.5771, 0.8984], ["O", 0.006, 0.4987, 0.5075], ["O", 0.0227, 0.7409, 0.5464], ["Y", 0.1321, 0.7128, 0.8764], ["Ta", 0.5788, 0.0375, 0.7036], ["O", 0.9871, 0.9686, 0.5822], ["Ta", 0.2129, 0.8285, 0.683], ["O", 0.9805, 0.2943, 0.5683], ["O", 0.1032, 0.2465, 0.886], ["O", 0.461, 0.005, 0.8907], ["O", 0.7533, 0.9317, 0.8605], ["O", 0.3445, 0.2811, 0.8807], ["O", 0.7698, 0.2727, 0.519], ["Y", 0.5316, 0.6599, 0.6614], ["O", 0.1942, 0.256, 0.8082], ["O", 0.6627, 0.179, 0.7431], ["O", 0.2433, 0.4696, 0.945], ["Ta", 0.5655, 0.2298, 0.7897], ["O", 0.5114, 0.2682, 0.9448], ["O", 0.6381, 0.1216, 0.4723], ["O", 0.9088, 0.8853, 0.4817], ["Ta", 0.1913, 0.5478, 0.6777], ["Y", 0.6341, 0.1161, 0.5491], ["Ta", 0.3816, 0.8538, 0.9104], ["Y", 0.0296, 0.3292, 0.6933], ["O", 0.7686, 0.7424, 0.5159], ["O", 0.5731, 0.8965, 0.6742], ["O", 0.1054, 0.7781, 0.8026], ["O", 0.2383, 0.2225, 0.5097], ["O", 0.9258, 0.0662, 0.9099], ["O", 0.8117, 0.5001, 0.5763], ["O", 0.3669, 0.7866, 0.6677], ["Y", 0.4049, 0.4975, 0.5592], ["O", 0.1448, 0.6935, 0.6461], ["O", 0.7905, 0.7303, 0.9113], ["O", 0.0065, 0.4182, 0.7923], ["O", 0.3618, 0.5551, 0.6819], ["O", 0.3107, 0.9106, 0.5603], ["O", 0.1888, 0.5208, 0.84], ["Y", 0.0364, 0.5997, 0.7675], ["O", 0.6242, 0.1272, 0.9907], ["O", 0.1959, 0.4735, 0.7355], ["O", 0.8772, 0.2706, 0.7356], ["O", 0.0675, 0.1736, 0.6458], ["Ta", 0.1093, 0.3741, 0.8383], ["O", 0.3812, 0.3746, 0.9936], ["Y", 0.4416, 0.9142, 0.6152], ["O", 0.3689, 0.331, 0.5881], ["Ta", 0.3888, 0.3826, 0.9244], ["O", 0.2913, 0.9723, 0.9503], ["O", 0.4481, 0.0773, 0.5127], ["O", 0.8317, 0.7632, 0.6027], ["Ta", 0.8274, 0.3407, 0.5806], ["O", 0.4804, 0.5002, 0.9025], ["O", 0.3356, 0.0307, 0.8036], ["Ta", 0.1004, 0.0273, 0.6239], ["Y", 0.8141, 0.3976, 0.8207], ["O", 0.7227, 0.979, 0.947], ["O", 0.2046, 0.5141, 0.5607], ["O", 0.9854, 0.8558, 0.8754], ["Ta", 0.1206, 0.624, 0.5248], ["O", 0.4427, 0.1277, 0.6899], ["O", 0.3879, 0.4021, 0.4833], ["O", 0.5443, 0.9881, 0.7598], ["O", 0.6746, 0.266, 0.5943], ["Ta", 0.998, 0.1326, 0.7812], ["Y", 0.6705, 0.6364, 0.5665], ["Ta", 0.2447, 0.8785, 0.7963], ["O", 0.8045, 0.5003, 0.9526], ["O", 0.3522, 0.9194, 0.4707], ["Ta", 0.9292, 0.2288, 0.901], ["O", 0.4925, 0.7763, 0.869], ["Y", 0.3639, 0.59, 0.7552], ["Y", 0.6044, 0.6506, 0.9048], ["O", 0.9185, 0.8657, 0.9697], ["O", 0.9544, 0.4183, 0.8797], ["O", 0.1624, 0.4083, 0.6452], ["O", 0.4172, 0.2685, 0.7686], ["O", 0.5096, 0.0903, 0.6015], ["O", 0.7063, 0.7872, 0.7901]]}, "structure_after_r2scan": {"lattice_angstrom": [[11.229, 0.0, 0.0], [0.0, 11.229, 0.0], [0.0, 0.0, 30.485]], "sites_fractional": [["Ge", 0.0106, 0.9736, 0.4556], ["Ge", 0.276, 0.2823, 0.4614], ["Ge", 0.0087, 0.5149, 0.4481], ["Ge", 0.2708, 0.7684, 0.4588], ["Ge", 0.4864, 0.0169, 0.4585], ["Ge", 0.7356, 0.2314, 0.4627], ["Ge", 0.4945, 0.4927, 0.4604], ["Ge", 0.7779, 0.7821, 0.4613], ["Ge", 0.3702, 0.1369, 0.4105], ["Ge", 0.3835, 0.6298, 0.414], ["Ge", 0.8852, 0.1252, 0.4186], ["Ge", 0.8613, 0.6301, 0.4113], ["Si", 0.1339, 0.3776, 0.4122], ["Si", 0.1338, 0.8638, 0.4088], ["Si", 0.6306, 0.3754, 0.4164], ["Si", 0.6258, 0.8864, 0.4188], ["Si", 0.2485, 0.0016, 0.3676], ["Si", 0.2543, 0.5049, 0.3685], ["Si", 0.7524, 0.0033, 0.3712], ["Si", 0.7442, 0.4979, 0.3683], ["Ge", 0.0052, 0.2511, 0.3693], ["Ge", 0.9993, 0.7481, 0.3663], ["Ge", 0.5056, 0.2566, 0.3677], ["Ge", 0.5104, 0.7565, 0.3696], ["Ge", 0.1264, 0.1236, 0.3223], ["Ge", 0.3736, 0.3764, 0.3223], ["Ge", 0.1264, 0.6236, 0.3223], ["Ge", 0.3736, 0.8764, 0.3223], ["Ge", 0.6264, 0.1236, 0.3223], ["Ge", 0.8736, 0.3764, 0.3223], ["Ge", 0.6264, 0.6236, 0.3223], ["Ge", 0.8736, 0.8764, 0.3223], ["Ge", 0.0014, 0.9986, 0.2752], ["Ge", 0.2486, 0.2514, 0.2752], ["Ge", 0.0014, 0.4986, 0.2752], ["Ge", 0.2486, 0.7514, 0.2752], ["Ge", 0.5014, 0.9986, 0.2752], ["Ge", 0.7486, 0.2514, 0.2752], ["Ge", 0.5014, 0.4986, 0.2752], ["Ge", 0.7486, 0.7514, 0.2752], ["Ge", 0.3736, 0.1236, 0.2292], ["Ge", 0.3736, 0.6236, 0.2292], ["Ge", 0.8736, 0.1236, 0.2292], ["Ge", 0.8736, 0.6236, 0.2292], ["Si", 0.1264, 0.3764, 0.2292], ["Si", 0.1264, 0.8764, 0.2292], ["Si", 0.6264, 0.3764, 0.2292], ["Si", 0.6264, 0.8764, 0.2292], ["Si", 0.2486, 0.9986, 0.1842], ["Si", 0.2486, 0.4986, 0.1842], ["Si", 0.7486, 0.9986, 0.1842], ["Si", 0.7486, 0.4986, 0.1842], ["Ge", 0.0014, 0.2514, 0.1842], ["Ge", 0.0014, 0.7514, 0.1842], ["Ge", 0.5014, 0.2514, 0.1842], ["Ge", 0.5014, 0.7514, 0.1842], ["Ge", 0.1264, 0.1236, 0.1381], ["Ge", 0.3736, 0.3764, 0.1381], ["Ge", 0.1264, 0.6236, 0.1381], ["Ge", 0.3736, 0.8764, 0.1381], ["Ge", 0.6264, 0.1236, 0.1381], ["Ge", 0.8736, 0.3764, 0.1381], ["Ge", 0.6264, 0.6236, 0.1381], ["Ge", 0.8736, 0.8764, 0.1381], ["Ge", 0.003, 0.9877, 0.0892], ["Ge", 0.2498, 0.2494, 0.0917], ["Ge", 0.9971, 0.5011, 0.0906], ["Ge", 0.2463, 0.7529, 0.0895], ["Ge", 0.496, 0.9995, 0.0917], ["Ge", 0.7534, 0.2484, 0.0902], ["Ge", 0.4994, 0.4993, 0.0906], ["Ge", 0.7524, 0.7513, 0.0922], ["Ge", 0.3647, 0.1163, 0.0439], ["Ge", 0.3597, 0.6165, 0.0439], ["Ge", 0.8662, 0.1044, 0.0446], ["Ge", 0.8687, 0.6241, 0.0437], ["Si", 0.12, 0.3712, 0.0474], ["Si", 0.1257, 0.8671, 0.0385], ["Si", 0.6317, 0.3795, 0.0457], ["Si", 0.6244, 0.8742, 0.0491], ["Si", 0.2214, 0.0185, 0.9957], ["Si", 0.2592, 0.4634, 0.0015], ["Si", 0.7079, 0.0149, 0.0014], ["Si", 0.725, 0.5246, 1.0], ["Ge", 0.014, 0.221, 0.007], ["Ge", 0.9864, 0.7437, 0.9912], ["Ge", 0.506, 0.2456, 0.0071], ["Ge", 0.5127, 0.7317, 0.0077], ["O", 0.1152, 0.9954, 0.4982], ["Y", 0.9124, 0.7148, 0.6692], ["O", 0.7824, 0.5445, 0.7729], ["O", 0.5396, 0.7605, 0.6025], ["Y", 0.2628, 0.1439, 0.7485], ["O", 0.5767, 0.1225, 0.8404], ["O", 0.6701, 0.1227, 0.6684], ["O", 0.8358, 0.3181, 0.6472], ["O", 0.7439, 0.9627, 0.5526], ["O", 0.2094, 0.9351, 0.7358], ["O", 0.9029, 0.2252, 0.8317], ["Y", 0.889, 0.8673, 0.806], ["O", 0.9994, 0.656, 0.94], ["O", 0.854, 0.029, 0.7672], ["Y", 0.487, 0.2611, 0.632], ["O", 0.7196, 0.675, 0.6859], ["Y", 0.5567, 0.9192, 0.828], ["Ta", 0.8653, 0.851, 0.5564], ["O", 0.6071, 0.3623, 0.808], ["O", 0.9324, 0.2802, 0.9628], ["O", 0.8892, 0.7438, 0.7436], ["Ta", 0.8412, 0.8978, 0.9119], ["Ta", 0.725, 0.2671, 0.6932], ["Y", 0.1568, 0.2995, 0.582], ["O", 0.237, 0.9685, 0.647], ["O", 0.1844, 0.6988, 0.7298], ["O", 0.9927, 0.5399, 0.6976], ["O", 0.6003, 0.3666, 0.6847], ["O", 0.2586, 0.7003, 0.5126], ["O", 0.1825, 0.0983, 0.5771], ["O", 0.0719, 0.1834, 0.7346], ["O", 0.2604, 0.7278, 0.9262], ["O", 0.7216, 0.5388, 0.8709], ["O", 0.1122, 0.6344, 0.4595], ["Y", 0.6045, 0.12, 0.9117], ["Ta", 0.7067, 0.6736, 0.7487], ["O", 0.0333, 0.8902, 0.665], ["O", 0.6139, 0.6153, 0.9855], ["O", 0.5381, 0.5516, 0.5117], ["O", 0.519, 0.5258, 0.607], ["O", 0.5404, 0.6328, 0.7424], ["Ta", 0.2666, 0.0273, 0.5251], ["O", 0.9395, 0.6343, 0.8494], ["O", 0.2376, 0.8835, 0.8639], ["O", 0.7429, 0.2589, 0.8953], ["O", 0.056, 0.0249, 0.8111], ["Y", 0.2124, 0.1124, 0.8652], ["O", 0.1271, 0.1244, 0.9833], ["O", 0.4863, 0.7886, 0.9545], ["O", 0.3495, 0.7741, 0.7911], ["Ta", 0.8646, 0.5797, 0.9011], ["O", 0.9934, 0.4968, 0.5057], ["O", 0.0098, 0.7339, 0.5475], ["Y", 0.1173, 0.7109, 0.8788], ["Ta", 0.5486, 0.0463, 0.7076], ["O", 0.9754, 0.9616, 0.5814], ["Ta", 0.196, 0.8245, 0.6841], ["O", 0.9649, 0.2994, 0.5709], ["O", 0.0786, 0.2461, 0.8887], ["O", 0.4579, 0.9933, 0.8931], ["O", 0.7387, 0.9312, 0.8627], ["O", 0.3198, 0.271, 0.8852], ["O", 0.7589, 0.2692, 0.5188], ["Y", 0.515, 0.6527, 0.6635], ["O", 0.1624, 0.2502, 0.811], ["O", 0.6404, 0.1828, 0.7442], ["O", 0.2323, 0.4655, 0.9486], ["Ta", 0.5424, 0.2208, 0.7928], ["O", 0.4953, 0.2595, 0.9469], ["O", 0.6287, 0.1155, 0.4727], ["O", 0.8985, 0.8801, 0.4822], ["Ta", 0.1758, 0.5413, 0.6833], ["Y", 0.6197, 0.1091, 0.5494], ["Ta", 0.3664, 0.8494, 0.9107], ["Y", 0.0013, 0.3236, 0.6902], ["O", 0.7567, 0.7358, 0.5159], ["O", 0.5455, 0.9012, 0.6818], ["O", 0.0879, 0.7766, 0.8051], ["O", 0.2291, 0.216, 0.5103], ["O", 0.9021, 0.0676, 0.913], ["O", 0.7886, 0.4969, 0.5776], ["O", 0.3487, 0.7786, 0.6677], ["Y", 0.3869, 0.4916, 0.5586], ["O", 0.1271, 0.6844, 0.6501], ["O", 0.7737, 0.7299, 0.9146], ["O", 0.9839, 0.4195, 0.7959], ["O", 0.3464, 0.5516, 0.6872], ["O", 0.2984, 0.9066, 0.5616], ["O", 0.1685, 0.5187, 0.8452], ["Y", 0.0152, 0.6002, 0.7706], ["O", 0.621, 0.1291, 0.9939], ["O", 0.1826, 0.4814, 0.7428], ["O", 0.8512, 0.2791, 0.7366], ["O", 0.0519, 0.1686, 0.645], ["Ta", 0.0856, 0.3751, 0.8417], ["O", 0.3748, 0.3737, 0.996], ["Y", 0.427, 0.9102, 0.6178], ["O", 0.3521, 0.3268, 0.5893], ["Ta", 0.3741, 0.3753, 0.9266], ["O", 0.2805, 0.9714, 0.9509], ["O", 0.439, 0.0694, 0.5127], ["O", 0.819, 0.7585, 0.6033], ["Ta", 0.8076, 0.338, 0.5794], ["O", 0.4653, 0.4923, 0.9036], ["O", 0.2952, 0.0359, 0.8065], ["Ta", 0.087, 0.0221, 0.6232], ["Y", 0.7896, 0.4013, 0.823], ["O", 0.7071, 0.9723, 0.9503], ["O", 0.1869, 0.5045, 0.5613], ["O", 0.971, 0.8563, 0.8779], ["Ta", 0.1081, 0.6183, 0.5255], ["O", 0.4136, 0.1333, 0.6912], ["O", 0.3788, 0.3946, 0.4836], ["O", 0.5084, 0.0145, 0.7663], ["O", 0.6539, 0.2638, 0.5926], ["Ta", 0.9647, 0.1412, 0.7818], ["Y", 0.6515, 0.6365, 0.5674], ["Ta", 0.2251, 0.8781, 0.7967], ["O", 0.7927, 0.4979, 0.9549], ["O", 0.3409, 0.9125, 0.4717], ["Ta", 0.9048, 0.231, 0.9042], ["O", 0.476, 0.7686, 0.8698], ["Y", 0.3494, 0.595, 0.7589], ["Y", 0.5859, 0.6456, 0.907], ["O", 0.9061, 0.868, 0.9721], ["O", 0.9345, 0.4181, 0.8826], ["O", 0.1518, 0.401, 0.6503], ["O", 0.3922, 0.2643, 0.7751], ["O", 0.4912, 0.0851, 0.601], ["O", 0.6924, 0.8017, 0.7894]]}, "definitions": "The barrier for holes is the channel's valence edge less the insulator's, and that for electrons is the insulator's conduction edge less the channel's. By our own rule, the glass's valence edge passes over one filled level for every 20 anions, which in oxides usually puts it 0.2 to 0.7 eV under the highest, and with nitrogen can put it further. Its conduction edge passes over up to as many empty levels that are spread over fewer than ten atoms.", "run_times": ["r²SCAN and HSE06 on the channel's crystal in our DFT code (8 atoms): 227 s on 16 vCPUs (AMD EPYC).", "melt, quench and vibrations of the glass with PET-MAD, 6 runs (96 atoms): 1,339 to 1,531 s each on 4 vCPUs (AMD EPYC).", "r²SCAN relaxation of the glass in our DFT code, 6 runs (96 atoms): 94 to 526 s each on 16 vCPUs (AMD EPYC, Intel Xeon).", "levels of the glass in our DFT code, once with HSE06 and twice with dielectric-dependent PBE0, 6 runs (96 atoms): 187 to 313 s each on 16 vCPUs (AMD EPYC, Intel Xeon).", "melt and quench of the insulator on the channel with PET-MAD, 10 runs (218 atoms): 567 to 1,190 s each on 16 vCPUs (AMD EPYC, Intel Xeon).", "r²SCAN relaxation of the stack in our DFT code, 10 runs (218 atoms): 176 to 530 s each on 16 vCPUs (AMD EPYC, Intel Xeon)."]}